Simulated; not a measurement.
{"property": "core-level binding energies and their shifts (XPS)", "surface": "bare Al(111)", "species": "What this step leaves on the surface.", "step": "Dissociative adsorption, on bare Al(111): Mo(CO)₆ dissociates at its bond to CO", "equation": "Mo(CO)₆ → Mo(CO)₅* + CO*", "notation": "A star marks what is bound to the surface. CO is carbonyl.", "molecules": ["Mo(CO)₆, hexacarbonylmolybdenum"], "structure_from": "r²SCAN+rVV10 in our DFT code relaxed it, after a search with a learned potential. In that functional the step's energy is -0.69 eV, where a negative one is downhill. That doesn't show that the step occurs, and the product may have lower forms.", "series": ["Core levels after a step on several surfaces: Mo(CO)₆ dissociates at its bond to CO, changing the surface", "Core levels after a step on bare Al(111): M(CO)₆ dissociates at its bond to CO, changing the central atom M", "Core levels after a step on bare Al(111): MoL₆ dissociates at its bond to L, changing the ligand L"], "slab": "The slab was cut from the bulk crystal, with 4 atomic layers. The lowest 2 are held at the bulk's places. Here its cell has 64 Al, Mo, 6 C and 6 O in all, on 1.10 nm², which makes 0.91 of the added species per nm².", "definition": "A binding energy is the energy that takes one electron out of that atom's core shell, with the other electrons relaxed and the nuclei held, as in the main line of an X-ray photoelectron spectrum (XPS). It counts from the Fermi level. For a shift from a gas, the clean face's work function is added. A shift is this line less the other, so that a positive one is a higher binding energy. Its initial-state part is the change in the depth of the shell's Kohn–Sham level without a hole, and its final-state part is the rest, which is negative where the hole is better screened. Satellites, multiplets and vibrations are left out.", "method": "Plane-wave PAW DFT in VASP 6.6.1, in r²SCAN, RPBE and PBEsol, all on that one structure, with a cutoff of 450 eV, real-space projectors, Gaussian smearing of 0.15 eV, a Γ-centred 3×3 mesh, and the Coulomb kernel cut off across the vacuum. The PAW files are Al_GW, Mo_sv, C and O. Each energy is the difference of two self-consistent total energies, with and without the hole (ΔSCF). The hole is spherical and has no spin, and the rest of the core is frozen. The runs have no spin. The electron goes to the Fermi level. Our own classical correction, for a charge and its mirror image with the calculated dipole, takes out the repulsion of the hole's periodic images. Charges are Bader's, from critic2, and count the hole's own. They're only a rough guide to a shift, since a hole makes its atom's basin swell, and the border between two atoms of one element moves easily. So a species' gain of Bader electrons overstates what the hole draws from the slab, most of all where its atom is bonded to the surface. A bond here is a distance within about 0.4 Å of the sum of two covalent radii.", "scale": "The calculation gives only differences, so each functional is made to match one measured line of each element, which no shift depends on: Mo 3d5/2 at 227.9 eV from the Fermi level in molybdenum (as given by the X-Ray Data Booklet); C 1s at 290.84 eV in CH4 gas (as given by Wang and Chong, 2025); O 1s at 539.9 eV in H2O gas (as given by Ozaki et al., 2016); Al 2p3/2 at 72.7 eV from the Fermi level in aluminium (as given by Preobrajenski et al., 2021).", "known_errors": "Our lab check was on faces of metals, clean and with atoms or small molecules. r²SCAN missed 19 measured shifts of the substrate's own top atoms by 0.07 eV on average, or 20% of their mean size (RPBE by 0.06 eV and PBEsol by 0.06 eV), and by 0.1 at most, and had the right sign in 15 of the 15 of 0.2 eV or more. It missed 34 binding energies by 0.20 eV on average, or 0.05% (RPBE by 0.26 eV and PBEsol by 0.27 eV), and by 0.7 at most. In a change of those from one species or surface to another it missed by 0.29 eV, or 23% of the changes' mean size. That met our own marks. It had no case like this one, with such a species on this sort of substrate, so these values' errors may be larger. A transition metal's own line in a compound is less sure: r²SCAN missed 6 measured shifts of Ti, Cr, Fe and Co between gases by 0.45 eV on average, or 18% (HSE06 by 0.30 eV). The scale of Mo is set in a metallic crystal, and carries over to other materials less well. On such scales r²SCAN's binding energies of gases were off from measurements by -0.1 to +0.1 eV for Sn, -1.2 to -0.3 eV for Ti, -1.1 to -0.3 eV for Cr, +0.3 to +0.4 eV for Fe and +0.2 to +0.9 eV for Co (at most 0.3%), and no other element was tested. A distance between such a line and another element's has that error too, and shifts between like compounds should be surer. On the molecules by which we chose the PAW files, r²SCAN's shifts differed on average from those of all-electron PySCF, whose whole core relaxes, by 0.17 eV for Mo (3%; 4 molecules; 0.04 eV in the final-state part alone), 0.05 eV for C (1%; 10 molecules; 0.03 eV in the final-state part alone), 0.03 eV for O (2%; 8 molecules; 0.05 eV in the final-state part alone) and 0.15 eV for Al (6%; 6 molecules; 0.09 eV in the final-state part alone). In tests on Al, Cu or Ru, a line moved by 0.02 eV on average and 0.07 at most with the holes twice as far apart, at the same coverage (6 holes, in PBEsol); by 0.01 eV on average and 0.02 at most with a finer k-mesh (6 holes, in PBEsol); by 0.04 eV on average and 0.14 at most with a cutoff of 600 eV and exact projectors (6 holes, in r²SCAN). At the top of a tall species the holes' distance moved one by 0.11 eV. No thicker slab of a metal was tested. No shift of a surface species from a free molecule was checked against measurements, and such a one also has the error of the face's vacuum level. The lines are for this coverage, and include the field of the species in the other cells. In three PBEsol tests outside metals, a quarter of the coverage moved a line by 0.14 to 0.37 eV, or 14 to 27% of the species' change to the vacuum level. A line also depends on its structure: bonds 0.02 Å shorter moved one molecule's Hf 4f by 0.22 eV.", "substrate": {"about": "Its own lines are of a hole in a supercell of 64 atoms of the bulk crystal, at the slab's calculated lattice. The scales' crystals have lattices of their own, so even a pure metal's line can differ a little from the one that sets its scale.", "binding_energy_eV": {"Al 2p3/2": {"r²SCAN": 72.65, "RPBE": 72.64, "PBEsol": 72.64}}, "clean_face's_work_function_eV": {"r²SCAN": 4.07, "RPBE": 3.97, "PBEsol": 4.1}, "work_function_with_the_species_in_r²SCAN_eV": 4.59}, "lines": [{"line": "Mo 3d5/2", "atom": "Mo1", "which_is": "Mo in C5MoO5, bonded to 5 C, and to 3 Al of the surface", "atoms_like_it_with_itself": 1, "bond_lengths_ang": {"C": [1.99, 2.05, 2.05, 2.05, 2.05], "surface Al": [3.02, 3.04, 3.05]}, "height_over_the_clean_face's_outermost_heavy_atom_ang": 2.7, "binding_energy_eV": {"r²SCAN": 228.43, "RPBE": 228.4, "PBEsol": 228.35}, "shifts": [{"from": "free Mo(CO)6's Mo bonded to 6 C", "eV": {"r²SCAN": -2.35, "RPBE": -2.35, "PBEsol": -2.35}, "initial-state_part_in_r²SCAN_eV": -0.1, "final-state_part_in_r²SCAN_eV": -2.25}], "in_r²SCAN": {"bader_charge_without_and_with_the_hole_e": [1.08, 0.72], "species'_gain_of_bader_electrons_with_the_hole": 0.89, "correction_for_the_hole's_images_already_included_eV": -0.02}}, {"line": "C 1s", "atom": "C2", "which_is": "C in CO, bonded to O, and to Al of the surface", "atoms_like_it_with_itself": 1, "bond_lengths_ang": {"O": [1.14], "surface Al": [2.02]}, "height_over_the_clean_face's_outermost_heavy_atom_ang": 2.1, "binding_energy_eV": {"r²SCAN": 285.85, "RPBE": 285.63, "PBEsol": 285.85}, "shifts": [{"from": "free Mo(CO)6's C bonded to O and Mo", "eV": {"r²SCAN": -3.48, "RPBE": -3.46, "PBEsol": -3.45}, "initial-state_part_in_r²SCAN_eV": -0.15, "final-state_part_in_r²SCAN_eV": -3.33}], "in_r²SCAN": {"bader_charge_without_and_with_the_hole_e": [0.66, 0.0], "species'_gain_of_bader_electrons_with_the_hole": 1.11, "correction_for_the_hole's_images_already_included_eV": 0.0}}, {"line": "O 1s", "atom": "O3", "which_is": "O in CO, bonded to C", "atoms_like_it_with_itself": 1, "bond_lengths_ang": {"C": [1.14]}, "height_over_the_clean_face's_outermost_heavy_atom_ang": 3.2, "binding_energy_eV": {"r²SCAN": 532.68, "RPBE": 532.58, "PBEsol": 532.66}, "shifts": [{"from": "free Mo(CO)6's O bonded to C", "eV": {"r²SCAN": -3.04, "RPBE": -3.02, "PBEsol": -3.04}, "initial-state_part_in_r²SCAN_eV": -0.04, "final-state_part_in_r²SCAN_eV": -3.0}], "in_r²SCAN": {"bader_charge_without_and_with_the_hole_e": [-1.1, -0.72], "species'_gain_of_bader_electrons_with_the_hole": 1.14, "correction_for_the_hole's_images_already_included_eV": 0.0}}, {"line": "C 1s", "atom": "C4", "which_is": "C in C5MoO5, bonded to O and Mo", "atoms_like_it_with_itself": 5, "bond_lengths_ang": {"O": [1.15], "Mo": [2.05]}, "height_over_the_clean_face's_outermost_heavy_atom_ang": 2.9, "binding_energy_eV": {"r²SCAN": 286.26, "RPBE": 286.07, "PBEsol": 286.29}, "shifts": [{"from": "free Mo(CO)6's C bonded to O and Mo", "eV": {"r²SCAN": -3.07, "RPBE": -3.02, "PBEsol": -3.01}, "initial-state_part_in_r²SCAN_eV": -0.33, "final-state_part_in_r²SCAN_eV": -2.74}], "in_r²SCAN": {"bader_charge_without_and_with_the_hole_e": [0.78, 0.12], "species'_gain_of_bader_electrons_with_the_hole": 0.96, "correction_for_the_hole's_images_already_included_eV": 0.0}}, {"line": "O 1s", "atom": "O5", "which_is": "O in C5MoO5, bonded to C", "atoms_like_it_with_itself": 5, "bond_lengths_ang": {"C": [1.15]}, "height_over_the_clean_face's_outermost_heavy_atom_ang": 3.2, "binding_energy_eV": {"r²SCAN": 532.77, "RPBE": 532.67, "PBEsol": 532.77}, "shifts": [{"from": "free Mo(CO)6's O bonded to C", "eV": {"r²SCAN": -2.95, "RPBE": -2.93, "PBEsol": -2.92}, "initial-state_part_in_r²SCAN_eV": -0.54, "final-state_part_in_r²SCAN_eV": -2.41}], "in_r²SCAN": {"bader_charge_without_and_with_the_hole_e": [-1.16, -0.74], "species'_gain_of_bader_electrons_with_the_hole": 0.88, "range_of_the_like_atoms'_initial-state_shifts_from_this_one_eV": [-0.03, 0.1], "correction_for_the_hole's_images_already_included_eV": -0.01}}, {"line": "Al 2p3/2", "atom": "Al6", "which_is": "surface Al bonded to 9 Al, and to Mo of the species", "atoms_like_it_with_itself": 3, "bond_lengths_ang": {"Al": "2.82 to 2.94", "species Mo": [3.04]}, "height_over_the_clean_face's_outermost_heavy_atom_ang": 0.1, "binding_energy_eV": {"r²SCAN": 72.75, "RPBE": 72.79, "PBEsol": 72.81}, "shifts": [{"from": "the substrate's own line", "eV": {"r²SCAN": 0.1, "RPBE": 0.15, "PBEsol": 0.17}, "initial-state_part_in_r²SCAN_eV": 0.18, "final-state_part_in_r²SCAN_eV": -0.08}], "in_r²SCAN": {"bader_charge_without_and_with_the_hole_e": [0.16, -1.19], "range_of_the_like_atoms'_initial-state_shifts_from_this_one_eV": [-0.01, 0.04], "correction_for_the_hole's_images_already_included_eV": 0.0}}, {"line": "Al 2p3/2", "atom": "Al7", "which_is": "surface Al bonded to 9 Al, and to C of the species", "atoms_like_it_with_itself": 1, "bond_lengths_ang": {"Al": "2.81 to 2.90", "species C": [2.02]}, "height_over_the_clean_face's_outermost_heavy_atom_ang": 0.1, "binding_energy_eV": {"r²SCAN": 72.93, "RPBE": 72.93, "PBEsol": 72.91}, "shifts": [{"from": "the substrate's own line", "eV": {"r²SCAN": 0.28, "RPBE": 0.29, "PBEsol": 0.27}, "initial-state_part_in_r²SCAN_eV": 0.19, "final-state_part_in_r²SCAN_eV": 0.09}], "in_r²SCAN": {"bader_charge_without_and_with_the_hole_e": [0.61, -0.72], "correction_for_the_hole's_images_already_included_eV": 0.0}}], "agreement_of_the_functionals": {"shifts_whose_sign_they_agree_on": 7, "shifts_whose_sign_they_disagree_on": 0, "their_mean_span": "0.03 eV, or 1% of the shifts' mean size"}, "clean_face's_top_atoms'_binding_energies_in_r²SCAN_eV": ["Al bonded to 9 Al, 0.0 Å deep: 72.58", "Al bonded to 12 Al, 2.3 Å deep: 72.63"], "structure": {"about": "In Å, with z along the outward normal. The atoms with lines are numbered, and the rest of the species and the slab's nearest atoms follow.", "cell_ang": [[11.281, 0.0, 0.0], [-5.641, 9.77, 0.0], [0.0, 0.0, 23.0]], "atoms": ["Mo1 0.00 0.00 0.00", "C2 4.47 -4.21 -0.64", "O3 4.61 -4.32 0.49", "C4 -1.37 1.51 0.18", "O5 -2.11 2.34 0.49", "Al6 -1.39 0.82 -2.57", "Al7 4.26 -4.05 -2.63", "C 1.36 -1.51 0.26", "O 2.11 -2.32 0.58", "C -1.51 -1.36 0.27", "O -2.33 -2.10 0.59", "C 1.51 1.37 0.18", "O 2.32 2.12 0.52", "C 0.01 0.06 1.98", "O 0.01 0.10 3.13", "Al 2.86 -1.62 -2.77", "Al 1.43 0.82 -2.57", "Al 5.67 -6.49 -2.76", "Al 5.67 -1.61 -2.73", "Al -4.20 0.83 -2.72", "Al 0.02 -1.62 -2.55", "Al 7.09 -4.05 -2.74", "Al -2.81 -1.62 -2.77", "Al 2.84 -6.50 -2.76", "Al 1.43 -4.05 -2.74", "Al -1.36 -0.78 -4.95", "Al 0.02 1.61 -4.97", "Al 5.65 -3.25 -5.03", "Al 4.25 -5.67 -5.04", "Al 2.85 -3.24 -5.04", "Al -2.78 1.63 -5.03", "Al 8.49 -6.49 -2.74"]}, "run_times": ["the ground state of a slab in VASP, in PBEsol and then RPBE and then r²SCAN (77 atoms): 486 s on 16 vCPUs (AMD EPYC).", "a core hole of a slab in VASP, in PBEsol and then RPBE and then r²SCAN, 7 runs (77 atoms): 475 to 1,078 s each on 16 vCPUs (AMD EPYC, Intel Xeon)."]}